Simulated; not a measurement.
{"formula": "KUH2Cl8", "space_group": "P-1", "property": "relaxed structure and formation energy", "method": {"name": "r²SCAN+rVV10", "program": "dft", "known_error": "On molecular and organic crystals with hydrogen in our tests, none with a Hubbard U, it put 14 formation energies 0.1 eV per atom below their measured enthalpies, and made volumes 5% too small, on average. Its competing phases and elements may have used any of our builds. Put on one zero, their energies agreed within 0.13 meV per atom in nine of ten, but about one magnetic run in fifty ended in another state."}, "notes": ["A learned potential took the relaxation's first steps, and DFT finished it. No distortion of lower symmetry was looked for, except any that an order of spins or orbitals brings, so the crystal may be unstable against one.", "The values with spin–orbit coupling rest on a further run, with no atom moved and the spins started along c. All the others leave it out. With Pa to Cm we haven't tested the coupling's effect on the formation energy against measurement, and it can differ much between functionals and between programs.", "The hull is built from a list of measured and predicted phases of these elements, in the same method. Most of those were relaxed by a learned potential and then loosely by DFT, which in a few left the potential's cell as it was.", "In our tests the cohesive energies of Th to Cm missed by up to 1 eV per atom.", "A label such as Cl1 counts that element's sites, in the structure's order.", "The formation energy is relative to bcc K, α-U, H₂ molecules and Cl₂ molecules.", "Our list of phases has no other structure of this formula, so none was compared.", "A partly filled 5f shell has several states in r²SCAN, and a calculation can end in one that is up to 0.1 eV per atom above the lowest, with another gap and another ranking of the magnetic orders. In our tests against measurement, r²SCAN bound uranium's fluorides and chlorides too strongly, by 0.06 to 0.24 eV per atom, and most at its highest valences.", "The moments on uranium are the spins alone, without the orbital moment, which opposes the spin and is usually as large or larger. The real moments on uranium, and their order, may be quite different, or they may vanish.", "Uranium has no stable isotope, so this crystal is radioactive.", "With spin–orbit coupling a gap in r²SCAN+rVV10 is usually too narrow, so it needn't be nearer the real one than the gap without.", "r²SCAN+rVV10 can choose the wrong magnetic order, or give one to a crystal that really has none."], "caution": "Some of these results are doubtful; see the notes after them.", "values": {"formation_energy_eV_per_atom": -1.608, "energy_above_hull_meV_per_atom": 19, "cohesive_energy_eV_per_atom": 3.45, "band_gap_eV": 1.63, "gap_is_direct": true, "least_direct_gap_eV": 1.63, "density_g_per_cm3": 2.83, "volume_Å3_per_atom": 27.54, "magnetic_order": "ferromagnetic", "kind_of_order_is_decided_in_this_method": false, "net_moment_μB_per_formula_unit": 1.0, "formation_energy_with_spin_orbit_eV_per_atom": -1.618, "band_gap_with_spin_orbit_eV": 1.37, "dimensions_of_bonding": 1, "is_polar": false, "nearest_neighbours_Å": {"H–Cl": 1.3, "U–Cl": 2.49, "K–Cl": 3.14}, "neighbours": {"K": "6 Cl (2 at 3.14, 2 at 3.15 and 2 at 3.19 Å) [2 more Cl at 3.93 Å]", "U": "6 Cl (2 at 2.49, 2 at 2.52 and 2 at 2.58 Å) [UCl₆ octahedron]", "H": "1 Cl at 1.30 Å, facing 1 Cl at 2.22 Å (Cl–H···Cl 173°)", "Cl1": "1 U at 2.52 Å and 1 K at 3.19 Å", "Cl2": "1 H at 2.22 Å (bonded to another atom), 1 U at 2.58 Å and 1 K at 3.14 Å", "Cl3": "1 U at 2.49 Å", "Cl4": "1 H at 1.30 Å and 1 K at 3.15 Å"}, "lowest_mixture_of_other_formulas": [{"formula": "KUCl6", "space_group": "C2/c", "share_of_atoms": 0.667, "formation_energy_eV_per_atom": -2.124, "structure_is_by_analogy": true}, {"formula": "HCl", "space_group": "Cmc2_1", "share_of_atoms": 0.333, "formation_energy_eV_per_atom": -0.632, "structure_is_from": "the Materials Project"}], "energy_above_that_mixture_meV_per_atom": 19}, "structure": {"cell": {"a": 6.331, "b": 7.645, "c": 7.197, "alpha": 73.13, "beta": 87.34, "gamma": 82.45}, "sites": [["K", "1a", 0, 0, 0], ["U", "1g", 0, 0.5, 0.5], ["H", "2i", 0.328, 0.3179, 0.1169], ["Cl", "2i", 0.205, 0.1813, 0.587], ["Cl", "2i", 0.1774, 0.5821, 0.1616], ["Cl", "2i", 0.2859, 0.6221, 0.6348], ["Cl", "2i", 0.4013, 0.1534, 0.1079]], "relaxed_in": "r²SCAN+rVV10", "before_relaxation": {"source": "a calculated one from the Alexandria database", "space_group": "P-1", "cell": {"a": 7.083, "b": 7.542, "c": 7.89, "alpha": 72.03, "beta": 87.01, "gamma": 83.93}, "sites": [["K", "1a", 0, 0, 0], ["U", "1g", 0, 0.5, 0.5], ["H", "2i", 0.3075, 0.2986, 0.1522], ["Cl", "2i", 0.1703, 0.1732, 0.602], ["Cl", "2i", 0.1811, 0.5714, 0.196], ["Cl", "2i", 0.2549, 0.6218, 0.6277], ["Cl", "2i", 0.373, 0.1386, 0.1299]]}}, "notes_on_the_results": {"notes": ["Another state ties with parallel spins, which are shown by convention.", "The lowest orders that were compared lie within 1 meV per magnetic atom of each other, so in this method the crystal would order only below about 10 K, if at all, unless other pairs of spins couple more strongly.", "The strongest bonds, judged by their lengths, form chains, and the shortest contact between those is H–Cl at 2.22 Å. Between atoms other than H it is Cl–Cl at 3.26 Å.", "The magnetic order is undecided, since the lowest states are too close to rank with confidence.", "The gap depends on the order: in r²SCAN+rVV10 and on the same k-points, another state, with opposed spins and no net moment, has a gap that is 0.05 eV wider.", "The band gap is direct, at the zone-boundary point k = (0, 0, 0.5). Both edges of the gap belong to the majority spin. The valence bands are as high at the zone-boundary point k = (0, 0.5, 0.5), to within 0.01 eV. r²SCAN puts the filled 5f levels of uranium too high and the empty ones too low, so the real gap may be much wider than r²SCAN's, as it was by 1.5 to 2 eV in our tests of three dioxides. Here k is in the reciprocal axes of the conventional cell."]}, "run_times": {"relaxation_and_ground_state": ["The learned potential PET-OMat, first guess at the structure, which DFT may not use (12 atoms): 19 s on 4 vCPUs (AMD EPYC).", "r²SCAN+rVV10 single point, 13 runs (spin-polarised): from 5 s (24 atoms, 12 k-points, light settings) to 21 s (24 atoms, 30 k-points, light settings) on 16 vCPUs, summing to 2.4 min.", "r²SCAN+rVV10 single point, 7 runs (12 atoms, 24 k-points, light settings): from 6 s to 38 s (spin-polarised) on 4 vCPUs (Intel Xeon), summing to 2.1 min.", "r²SCAN+rVV10 relaxation, 5 runs (spin-polarised): from 23 s (12 atoms, 36 k-points, 2 steps) to 3.5 min (12 atoms, 24 k-points, 23 steps) on 16 vCPUs, summing to 10 min.", "r²SCAN+rVV10 single point with band energies, 3 runs (12 atoms, spin-polarised): from 5 s (24 k-points, bands at 15 k-points) to 42 s (144 k-points, bands at 117 k-points) on 16 vCPUs, summing to 83 s.", "r²SCAN+rVV10+SOC single point with band energies, 2 runs (12 atoms, 24 k-points): 9 s (with a search for the band edges over many further k-points) and 18 s (bands at 15 k-points) on 16 vCPUs.", "Together these used 4.0 vCPU-hours."]}}